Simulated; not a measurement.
{"material": "amorphous B₀.₅Ga₀.₅O₁.₀₉N₀.₂₇ on 4H-SiC", "family": "amorphous insulators on GaN and silicon carbide", "design": {"channel": "4H-SiC", "host": "Ga", "guest": "B", "share": 0.5, "nitrogen": 0.2}, "what": "one periodic stack of amorphous B₀.₅Ga₀.₅O₁.₀₉N₀.₂₇ and 4H-SiC(0001), with two interfaces", "formula": "Ga26B26C120H24N16O66Si120", "method": "Quenched from the melt with the learned potential PET-MAD, and partly relaxed in r²SCAN with the channel's inner planes held. The barriers use this stack's line-up, HSE06 edges for the channel, and dielectric-dependent PBE0 edges for the vibrating glass. The channel is two mirrored halves, whose backs are capped with hydrogen and face each other across a gap.", "check_against_measurements": {"summary": "Barriers for holes were compared with 18 photoemission values from three groups, mostly of simple oxides on GaN. A change of insulator within one group's values was 0.63 eV off, against 1.03 eV for predicting no change, but among the metal oxides alone it was hardly better than predicting no change. Barriers for electrons failed the same check (1.6 eV off, no better than no change), and oxynitrides, the interface's own dipole and the other properties are unchecked.", "properties": {"barrier for holes": {"bar": "missed, with an error in a change of 0.63 eV, where 0.5 was allowed and predicting no change gives 1.03", "least_change_taken_as_resolved": "0.65 eV"}}, "failed": {"barrier for electrons": "an error in a change of 1.63 eV, against a bar of 0.50 and 1.60 for predicting no change"}}, "known_limit": "Against 12 measured cases on GaN and SiC, ten of this method's conduction edges were within about 0.8 eV, as often high as low. MgO's was about 3 eV too low, and that of an oxide of Al and Ti 1.5 eV too high. So a change in the barrier for electrons between insulators was no better than predicting none.", "caveats": ["By our own rule, a cell is partly crystallised if its cations' strongest Bragg peak is over half a perfect crystal's. Glassy ones have 0.15 to 0.4 of it, and some lie between.", "The hybrid's gaps of these glasses can miss those of real films by about 2 eV either way. Silica's is 9.9 eV against a measured 8.9 (Afanas'ev and Stesmans, 2000), and MgO's barriers on GaN are 2.3 eV for holes and 0.1 for electrons, against a measured 1.2 and 2.8 (Supardan and colleagues, 2019)."], "quench_ps": 14.1, "partly_crystallised": false, "strongest_bragg_peak_of_the_cations": 0.144, "barriers_ev": {"electrons": 1.108, "holes": 1.347}, "r2scan_gap_at_one_k_point_ev": 2.417, "largest_force_left_ev_angstrom": 0.25, "structure_from_learned_potential": {"lattice_angstrom": [[9.228, 5.328, 0.0], [-9.228, 5.328, 0.0], [0.0, 0.0, 47.931]], "sites_fractional": [["Si", 0.9958, 0.5003, 0.573], ["Si", 0.1623, 0.8342, 0.5702], ["Si", 0.996, 0.9986, 0.5698], ["Si", 0.1595, 0.3284, 0.5728], ["Si", 0.3293, 0.6679, 0.5718], ["Si", 0.3306, 0.1697, 0.572], ["Si", 0.4953, 0.5039, 0.574], ["Si", 0.6662, 0.8422, 0.5717], ["Si", 0.4935, 0.9981, 0.5722], ["Si", 0.6649, 0.3351, 0.5741], ["Si", 0.831, 0.6725, 0.5704], ["Si", 0.8284, 0.1632, 0.5711], ["C", 0.1615, 0.6659, 0.5589], ["C", 0.3302, 0.0018, 0.5588], ["C", 0.1639, 0.1656, 0.5586], ["C", 0.3288, 0.4991, 0.5597], ["C", 0.4961, 0.8348, 0.5584], ["C", 0.4991, 0.3378, 0.56], ["C", 0.6616, 0.6694, 0.5598], ["C", 0.8324, 0.0015, 0.5572], ["C", 0.6614, 0.1662, 0.5595], ["C", 0.8303, 0.5021, 0.5601], ["C", 0.9975, 0.8337, 0.5569], ["C", 0.9952, 0.3337, 0.5595], ["Si", 0.1655, 0.666, 0.5193], ["Si", 0.3331, 0.0006, 0.5192], ["Si", 0.1665, 0.1667, 0.5192], ["Si", 0.3328, 0.4996, 0.5199], ["Si", 0.4995, 0.8339, 0.5192], ["Si", 0.5001, 0.3346, 0.52], ["Si", 0.665, 0.6667, 0.5196], ["Si", 0.8331, 0.0002, 0.5186], ["Si", 0.6653, 0.1664, 0.5197], ["Si", 0.8327, 0.4999, 0.5197], ["Si", 0.9997, 0.8333, 0.5183], ["Si", 0.9994, 0.3336, 0.5197], ["C", 0.1667, 0.5, 0.5062], ["C", 0.3333, 0.8333, 0.5062], ["C", 0.1667, 1.0, 0.5062], ["C", 0.3333, 0.3333, 0.5062], ["C", 0.5, 0.6667, 0.5062], ["C", 0.5, 0.1667, 0.5062], ["C", 0.6667, 0.5, 0.5062], ["C", 0.8333, 0.8333, 0.5062], ["C", 0.6667, 1.0, 0.5062], ["C", 0.8333, 0.3333, 0.5062], ["C", 0.0, 0.6667, 0.5062], ["C", 0.0, 0.1667, 0.5062], ["Si", 0.1667, 0.5, 0.4667], ["Si", 0.3333, 0.8333, 0.4667], ["Si", 0.1667, 1.0, 0.4667], ["Si", 0.3333, 0.3333, 0.4667], ["Si", 0.5, 0.6667, 0.4667], ["Si", 0.5, 0.1667, 0.4667], ["Si", 0.6667, 0.5, 0.4667], ["Si", 0.8333, 0.8333, 0.4667], ["Si", 0.6667, 1.0, 0.4667], ["Si", 0.8333, 0.3333, 0.4667], ["Si", 0.0, 0.6667, 0.4667], ["Si", 0.0, 0.1667, 0.4667], ["C", 0.1667, 0.6667, 0.4535], ["C", 0.3333, 0.0, 0.4535], ["C", 0.1667, 0.1667, 0.4535], ["C", 0.3333, 0.5, 0.4535], ["C", 0.5, 0.8333, 0.4535], ["C", 0.5, 0.3333, 0.4535], ["C", 0.6667, 0.6667, 0.4535], ["C", 0.8333, 0.0, 0.4535], ["C", 0.6667, 0.1667, 0.4535], ["C", 0.8333, 0.5, 0.4535], ["C", 0.0, 0.8333, 0.4535], ["C", 0.0, 0.3333, 0.4535], ["Si", 0.1667, 0.6667, 0.4141], ["Si", 0.3333, 0.0, 0.4141], ["Si", 0.1667, 0.1667, 0.4141], ["Si", 0.3333, 0.5, 0.4141], ["Si", 0.5, 0.8333, 0.4141], ["Si", 0.5, 0.3333, 0.4141], ["Si", 0.6667, 0.6667, 0.4141], ["Si", 0.8333, 0.0, 0.4141], ["Si", 0.6667, 0.1667, 0.4141], ["Si", 0.8333, 0.5, 0.4141], ["Si", 0.0, 0.8333, 0.4141], ["Si", 0.0, 0.3333, 0.4141], ["C", 1.0, 0.5, 0.4011], ["C", 0.1667, 0.8333, 0.4011], ["C", 0.0, 0.0, 0.4011], ["C", 0.1667, 0.3333, 0.4011], ["C", 0.3333, 0.6667, 0.4011], ["C", 0.3333, 0.1667, 0.4011], ["C", 0.5, 0.5, 0.4011], ["C", 0.6667, 0.8333, 0.4011], ["C", 0.5, 1.0, 0.4011], ["C", 0.6667, 0.3333, 0.4011], ["C", 0.8333, 0.6667, 0.4011], ["C", 0.8333, 0.1667, 0.4011], ["Si", 1.0, 0.5, 0.3616], ["Si", 0.1667, 0.8333, 0.3616], ["Si", 0.0, 0.0, 0.3616], ["Si", 0.1667, 0.3333, 0.3616], ["Si", 0.3333, 0.6667, 0.3616], ["Si", 0.3333, 0.1667, 0.3616], ["Si", 0.5, 0.5, 0.3616], ["Si", 0.6667, 0.8333, 0.3616], ["Si", 0.5, 1.0, 0.3616], ["Si", 0.6667, 0.3333, 0.3616], ["Si", 0.8333, 0.6667, 0.3616], ["Si", 0.8333, 0.1667, 0.3616], ["C", 0.1667, 0.6667, 0.3485], ["C", 0.3333, 0.0, 0.3485], ["C", 0.1667, 0.1667, 0.3485], ["C", 0.3333, 0.5, 0.3485], ["C", 0.5, 0.8333, 0.3485], ["C", 0.5, 0.3333, 0.3485], ["C", 0.6667, 0.6667, 0.3485], ["C", 0.8333, 0.0, 0.3485], ["C", 0.6667, 0.1667, 0.3485], ["C", 0.8333, 0.5, 0.3485], ["C", 0.0, 0.8333, 0.3485], ["C", 0.0, 0.3333, 0.3485], ["H", 0.1667, 0.6667, 0.3261], ["H", 0.3333, 0.0, 0.3261], ["H", 0.1667, 0.1667, 0.3261], ["H", 0.3333, 0.5, 0.3261], ["H", 0.5, 0.8333, 0.3261], ["H", 0.5, 0.3333, 0.3261], ["H", 0.6667, 0.6667, 0.3261], ["H", 0.8333, 0.0, 0.3261], ["H", 0.6667, 0.1667, 0.3261], ["H", 0.8333, 0.5, 0.3261], ["H", 0.0, 0.8333, 0.3261], ["H", 0.0, 0.3333, 0.3261], ["Si", 0.0075, 0.5048, 0.0023], ["Si", 0.1772, 0.84, 0.0015], ["Si", 0.0064, 0.0067, 0.9964], ["Si", 0.173, 0.3378, 0.0024], ["Si", 0.3334, 0.6728, 0.0017], ["Si", 0.3325, 0.1628, 0.0019], ["Si", 0.4933, 0.4995, 0.9981], ["Si", 0.6716, 0.8382, 0.9978], ["Si", 0.5128, 0.0076, 0.0007], ["Si", 0.6661, 0.3328, 0.0007], ["Si", 0.8391, 0.668, 0.9984], ["Si", 0.8435, 0.1743, 0.9999], ["C", 0.1693, 0.672, 0.0149], ["C", 0.3427, 0.0039, 0.0148], ["C", 0.1682, 0.1674, 0.0134], ["C", 0.3368, 0.507, 0.014], ["C", 0.5057, 0.8367, 0.0126], ["C", 0.4995, 0.3355, 0.012], ["C", 0.6681, 0.6669, 0.01], ["C", 0.8384, 0.0031, 0.0113], ["C", 0.6753, 0.1726, 0.0138], ["C", 0.8346, 0.501, 0.0129], ["C", 0.0047, 0.8379, 0.011], ["C", 0.0061, 0.337, 0.0143], ["Si", 0.1671, 0.6677, 0.0535], ["Si", 0.3351, 0.0005, 0.0533], ["Si", 0.1659, 0.1658, 0.0526], ["Si", 0.3344, 0.5015, 0.053], ["Si", 0.5015, 0.834, 0.0524], ["Si", 0.4999, 0.3341, 0.0523], ["Si", 0.6667, 0.6666, 0.0513], ["Si", 0.8343, 0.0004, 0.0516], ["Si", 0.6683, 0.1676, 0.0529], ["Si", 0.8332, 0.5003, 0.0525], ["Si", 0.0004, 0.8344, 0.0516], ["Si", 0.0006, 0.3335, 0.0532], ["C", 0.1667, 0.5, 0.0656], ["C", 0.3333, 0.8333, 0.0656], ["C", 0.1667, 1.0, 0.0656], ["C", 0.3333, 0.3333, 0.0656], ["C", 0.5, 0.6667, 0.0656], ["C", 0.5, 0.1667, 0.0656], ["C", 0.6667, 0.5, 0.0656], ["C", 0.8333, 0.8333, 0.0656], ["C", 0.6667, 1.0, 0.0656], ["C", 0.8333, 0.3333, 0.0656], ["C", 0.0, 0.6667, 0.0656], ["C", 0.0, 0.1667, 0.0656], ["Si", 0.1667, 0.5, 0.1051], ["Si", 0.3333, 0.8333, 0.1051], ["Si", 0.1667, 1.0, 0.1051], ["Si", 0.3333, 0.3333, 0.1051], ["Si", 0.5, 0.6667, 0.1051], ["Si", 0.5, 0.1667, 0.1051], ["Si", 0.6667, 0.5, 0.1051], ["Si", 0.8333, 0.8333, 0.1051], ["Si", 0.6667, 1.0, 0.1051], ["Si", 0.8333, 0.3333, 0.1051], ["Si", 0.0, 0.6667, 0.1051], ["Si", 0.0, 0.1667, 0.1051], ["C", 0.1667, 0.6667, 0.1182], ["C", 0.3333, 0.0, 0.1182], ["C", 0.1667, 0.1667, 0.1182], ["C", 0.3333, 0.5, 0.1182], ["C", 0.5, 0.8333, 0.1182], ["C", 0.5, 0.3333, 0.1182], ["C", 0.6667, 0.6667, 0.1182], ["C", 0.8333, 0.0, 0.1182], ["C", 0.6667, 0.1667, 0.1182], ["C", 0.8333, 0.5, 0.1182], ["C", 0.0, 0.8333, 0.1182], ["C", 0.0, 0.3333, 0.1182], ["Si", 0.1667, 0.6667, 0.1576], ["Si", 0.3333, 0.0, 0.1576], ["Si", 0.1667, 0.1667, 0.1576], ["Si", 0.3333, 0.5, 0.1576], ["Si", 0.5, 0.8333, 0.1576], ["Si", 0.5, 0.3333, 0.1576], ["Si", 0.6667, 0.6667, 0.1576], ["Si", 0.8333, 0.0, 0.1576], ["Si", 0.6667, 0.1667, 0.1576], ["Si", 0.8333, 0.5, 0.1576], ["Si", 0.0, 0.8333, 0.1576], ["Si", 0.0, 0.3333, 0.1576], ["C", 1.0, 0.5, 0.1706], ["C", 0.1667, 0.8333, 0.1706], ["C", 0.0, 0.0, 0.1706], ["C", 0.1667, 0.3333, 0.1706], ["C", 0.3333, 0.6667, 0.1706], ["C", 0.3333, 0.1667, 0.1706], ["C", 0.5, 0.5, 0.1706], ["C", 0.6667, 0.8333, 0.1706], ["C", 0.5, 1.0, 0.1706], ["C", 0.6667, 0.3333, 0.1706], ["C", 0.8333, 0.6667, 0.1706], ["C", 0.8333, 0.1667, 0.1706], ["Si", 1.0, 0.5, 0.2101], ["Si", 0.1667, 0.8333, 0.2101], ["Si", 0.0, 0.0, 0.2101], ["Si", 0.1667, 0.3333, 0.2101], ["Si", 0.3333, 0.6667, 0.2101], ["Si", 0.3333, 0.1667, 0.2101], ["Si", 0.5, 0.5, 0.2101], ["Si", 0.6667, 0.8333, 0.2101], ["Si", 0.5, 1.0, 0.2101], ["Si", 0.6667, 0.3333, 0.2101], ["Si", 0.8333, 0.6667, 0.2101], ["Si", 0.8333, 0.1667, 0.2101], ["C", 0.1667, 0.6667, 0.2233], ["C", 0.3333, 0.0, 0.2233], ["C", 0.1667, 0.1667, 0.2233], ["C", 0.3333, 0.5, 0.2233], ["C", 0.5, 0.8333, 0.2233], ["C", 0.5, 0.3333, 0.2233], ["C", 0.6667, 0.6667, 0.2233], ["C", 0.8333, 0.0, 0.2233], ["C", 0.6667, 0.1667, 0.2233], ["C", 0.8333, 0.5, 0.2233], ["C", 0.0, 0.8333, 0.2233], ["C", 0.0, 0.3333, 0.2233], ["H", 0.1667, 0.6667, 0.2456], ["H", 0.3333, 0.0, 0.2456], ["H", 0.1667, 0.1667, 0.2456], ["H", 0.3333, 0.5, 0.2456], ["H", 0.5, 0.8333, 0.2456], ["H", 0.5, 0.3333, 0.2456], ["H", 0.6667, 0.6667, 0.2456], ["H", 0.8333, 0.0, 0.2456], ["H", 0.6667, 0.1667, 0.2456], ["H", 0.8333, 0.5, 0.2456], ["H", 0.0, 0.8333, 0.2456], ["H", 0.0, 0.3333, 0.2456], ["N", 0.4884, 0.4525, 0.7591], ["O", 0.7946, 0.0187, 0.8139], ["O", 0.3434, 0.4546, 0.7011], ["O", 0.883, 0.5547, 0.9231], ["B", 0.8753, 0.1862, 0.936], ["B", 0.4012, 0.9317, 0.9192], ["B", 0.6982, 0.8889, 0.9365], ["N", 0.3846, 0.9116, 0.7519], ["Ga", 0.4136, 0.7917, 0.7259], ["Ga", 0.3775, 0.8246, 0.6311], ["B", 0.2343, 0.6029, 0.8861], ["Ga", 0.365, 0.8062, 0.7863], ["B", 0.9435, 0.8383, 0.6152], ["B", 0.9203, 0.9605, 0.7101], ["B", 0.3766, 0.1659, 0.6732], ["N", 0.223, 0.8614, 0.9659], ["O", 0.3788, 0.0409, 0.9305], ["Ga", 0.5668, 0.0855, 0.7617], ["N", 0.8056, 0.2689, 0.9224], ["O", 0.6732, 0.4944, 0.7105], ["B", 0.1417, 0.3851, 0.9159], ["O", 0.8486, 0.703, 0.605], ["O", 0.7388, 0.0364, 0.6478], ["B", 0.698, 0.9968, 0.7219], ["B", 0.7069, 0.6523, 0.86], ["Ga", 0.6488, 0.8927, 0.6729], ["Ga", 0.9099, 0.4264, 0.895], ["O", 0.4894, 0.5165, 0.6098], ["O", 0.9386, 0.8565, 0.6984], ["O", 0.8167, 0.698, 0.8789], ["Ga", 0.1721, 0.4315, 0.7183], ["O", 0.3106, 0.7912, 0.9259], ["N", 0.1139, 0.4794, 0.8974], ["B", 0.3125, 0.4226, 0.9526], ["O", 0.1917, 0.3474, 0.9687], ["O", 0.7896, 0.9639, 0.7053], ["Ga", 0.8508, 0.4152, 0.9505], ["N", 0.5639, 0.7955, 0.79], ["O", 0.9203, 0.7954, 0.9228], ["N", 0.7179, 0.0539, 0.749], ["Ga", 0.0648, 0.3905, 0.63], ["B", 0.8968, 0.3863, 0.789], ["Ga", 0.5701, 0.6986, 0.629], ["O", 0.6617, 0.5217, 0.8469], ["Ga", 0.5616, 0.8418, 0.8838], ["B", 0.5009, 0.3334, 0.7687], ["O", 0.9889, 0.4943, 0.6083], ["B", 0.9099, 0.3529, 0.6851], ["O", 0.0187, 0.0184, 0.9626], ["O", 0.5386, 0.0178, 0.9669], ["O", 0.626, 0.7969, 0.9155], ["O", 0.9318, 0.9417, 0.7713], ["O", 0.2541, 0.6404, 0.7074], ["B", 0.1497, 0.4931, 0.7723], ["O", 0.5657, 0.1223, 0.8013], ["O", 0.5203, 0.6933, 0.7333], ["O", 0.5724, 0.9485, 0.7051], ["O", 0.3385, 0.18, 0.6063], ["O", 0.8442, 0.6539, 0.964], ["Ga", 0.7168, 0.1326, 0.8262], ["Ga", 0.3282, 0.0695, 0.735], ["B", 0.5583, 0.242, 0.8111], ["N", 0.4672, 0.7548, 0.6559], ["Ga", 0.6122, 0.1455, 0.9376], ["O", 0.4502, 0.4815, 0.964], ["O", 0.2861, 0.9768, 0.8729], ["O", 0.9845, 0.9688, 0.6041], ["O", 0.319, 0.1319, 0.968], ["N", 0.6646, 0.3309, 0.6099], ["O", 0.6653, 0.3238, 0.9657], ["O", 0.4487, 0.1057, 0.6594], ["O", 0.6744, 0.8422, 0.9637], ["B", 0.2986, 0.0095, 0.9553], ["O", 0.2917, 0.609, 0.7757], ["O", 0.3285, 0.6775, 0.6053], ["Ga", 0.8551, 0.7335, 0.6697], ["O", 0.0183, 0.5135, 0.9686], ["O", 0.8088, 0.032, 0.9297], ["N", 0.1447, 0.3051, 0.6076], ["O", 0.7029, 0.7546, 0.6596], ["O", 0.0097, 0.8349, 0.6408], ["B", 0.7025, 0.4184, 0.8505], ["Ga", 0.3337, 0.5941, 0.6764], ["Ga", 0.496, 0.1764, 0.6247], ["O", 0.7987, 0.3743, 0.7691], ["Ga", 0.4821, 0.6171, 0.771], ["O", 0.5037, 0.3138, 0.7975], ["O", 0.9302, 0.9555, 0.8901], ["O", 0.216, 0.803, 0.6499], ["Ga", 0.8177, 0.4433, 0.6336], ["N", 0.797, 0.3688, 0.6992], ["O", 0.1565, 0.838, 0.6043], ["B", 0.2764, 0.7702, 0.9538], ["O", 0.9159, 0.363, 0.6553], ["O", 0.638, 0.7318, 0.8558], ["O", 0.199, 0.1045, 0.9056], ["Ga", 0.5089, 0.5091, 0.7214], ["O", 0.2874, 0.8326, 0.8172], ["O", 0.016, 0.0602, 0.7279], ["B", 0.2396, 0.0405, 0.8885], ["N", 0.5815, 0.9622, 0.8511], ["B", 0.7428, 0.0115, 0.6204], ["Ga", 0.6306, 0.8444, 0.8266], ["Ga", 0.3714, 0.8762, 0.8502], ["O", 0.2818, 0.4349, 0.925], ["O", 0.8193, 0.1398, 0.6049], ["O", 0.0289, 0.246, 0.9242], ["Ga", 0.7172, 0.3561, 0.7347], ["O", 0.0094, 0.332, 0.6981], ["O", 0.8609, 0.3069, 0.813], ["O", 0.8638, 0.2041, 0.9662], ["O", 0.3143, 0.6822, 0.9676], ["O", 0.129, 0.3868, 0.7542], ["B", 0.8853, 0.8173, 0.8954], ["N", 0.6736, 0.8678, 0.607], ["O", 0.5341, 0.9909, 0.908], ["Ga", 0.3018, 0.3355, 0.6305], ["O", 0.8165, 0.4362, 0.8657], ["N", 0.5201, 0.2319, 0.7492], ["O", 0.3227, 0.1214, 0.6992], ["B", 0.0456, 0.0134, 0.7532], ["O", 0.6176, 0.2827, 0.8377], ["O", 0.2304, 0.4543, 0.6513], ["N", 0.7951, 0.5426, 0.6634], ["O", 0.3685, 0.2772, 0.6594], ["O", 0.4755, 0.9954, 0.6075], ["O", 0.1813, 0.0382, 0.7582], ["B", 0.1324, 0.8237, 0.6326], ["Ga", 0.7736, 0.9619, 0.776], ["B", 0.8835, 0.6698, 0.9364], ["O", 0.0426, 0.4947, 0.787], ["Ga", 0.0142, 0.0476, 0.9242], ["B", 0.7516, 0.4669, 0.689], ["N", 0.346, 0.7159, 0.8747]]}, "structure_after_r2scan": {"lattice_angstrom": [[9.228, 5.328, 0.0], [-9.228, 5.328, 0.0], [0.0, 0.0, 47.931]], "sites_fractional": [["Si", 0.997, 0.4983, 0.5727], ["Si", 0.1636, 0.832, 0.5701], ["Si", 0.9972, 0.9961, 0.5702], ["Si", 0.1598, 0.3251, 0.5725], ["Si", 0.3293, 0.6646, 0.5716], ["Si", 0.3324, 0.1685, 0.5719], ["Si", 0.4989, 0.5035, 0.5736], ["Si", 0.6674, 0.8397, 0.5714], ["Si", 0.4943, 0.9954, 0.5721], ["Si", 0.6655, 0.3321, 0.574], ["Si", 0.8318, 0.6703, 0.5702], ["Si", 0.8285, 0.1606, 0.5712], ["C", 0.1625, 0.6642, 0.5587], ["C", 0.3313, 0.0003, 0.5589], ["C", 0.1652, 0.163, 0.5585], ["C", 0.3293, 0.4967, 0.5596], ["C", 0.4965, 0.8322, 0.5585], ["C", 0.5001, 0.3358, 0.5599], ["C", 0.6642, 0.6686, 0.5591], ["C", 0.8342, 0.0003, 0.5573], ["C", 0.662, 0.1638, 0.5593], ["C", 0.831, 0.5002, 0.5601], ["C", 0.9988, 0.832, 0.5569], ["C", 0.9954, 0.3316, 0.5594], ["Si", 0.1655, 0.6656, 0.5193], ["Si", 0.3334, 0.0004, 0.5193], ["Si", 0.1667, 0.166, 0.5192], ["Si", 0.3328, 0.4991, 0.5199], ["Si", 0.4994, 0.8333, 0.5193], ["Si", 0.5002, 0.3341, 0.52], ["Si", 0.6656, 0.6668, 0.5195], ["Si", 0.8336, 0.0, 0.5187], ["Si", 0.6653, 0.1659, 0.5197], ["Si", 0.8328, 0.4996, 0.5198], ["Si", 0.9999, 0.8331, 0.5184], ["Si", 0.9993, 0.3332, 0.5197], ["C", 0.1667, 0.5, 0.5062], ["C", 0.3333, 0.8333, 0.5062], ["C", 0.1667, 1.0, 0.5062], ["C", 0.3333, 0.3333, 0.5062], ["C", 0.5, 0.6667, 0.5062], ["C", 0.5, 0.1667, 0.5062], ["C", 0.6667, 0.5, 0.5062], ["C", 0.8333, 0.8333, 0.5062], ["C", 0.6667, 1.0, 0.5062], ["C", 0.8333, 0.3333, 0.5062], ["C", 0.0, 0.6667, 0.5062], ["C", 0.0, 0.1667, 0.5062], ["Si", 0.1667, 0.5, 0.4667], ["Si", 0.3333, 0.8333, 0.4667], ["Si", 0.1667, 1.0, 0.4667], ["Si", 0.3333, 0.3333, 0.4667], ["Si", 0.5, 0.6667, 0.4667], ["Si", 0.5, 0.1667, 0.4667], ["Si", 0.6667, 0.5, 0.4667], ["Si", 0.8333, 0.8333, 0.4667], ["Si", 0.6667, 1.0, 0.4667], ["Si", 0.8333, 0.3333, 0.4667], ["Si", 0.0, 0.6667, 0.4667], ["Si", 0.0, 0.1667, 0.4667], ["C", 0.1667, 0.6667, 0.4535], ["C", 0.3333, 0.0, 0.4535], ["C", 0.1667, 0.1667, 0.4535], ["C", 0.3333, 0.5, 0.4535], ["C", 0.5, 0.8333, 0.4535], ["C", 0.5, 0.3333, 0.4535], ["C", 0.6667, 0.6667, 0.4535], ["C", 0.8333, 0.0, 0.4535], ["C", 0.6667, 0.1667, 0.4535], ["C", 0.8333, 0.5, 0.4535], ["C", 0.0, 0.8333, 0.4535], ["C", 0.0, 0.3333, 0.4535], ["Si", 0.1667, 0.6667, 0.4141], ["Si", 0.3333, 0.0, 0.4141], ["Si", 0.1667, 0.1667, 0.4141], ["Si", 0.3333, 0.5, 0.4141], ["Si", 0.5, 0.8333, 0.4141], ["Si", 0.5, 0.3333, 0.4141], ["Si", 0.6667, 0.6667, 0.4141], ["Si", 0.8333, 0.0, 0.4141], ["Si", 0.6667, 0.1667, 0.4141], ["Si", 0.8333, 0.5, 0.4141], ["Si", 0.0, 0.8333, 0.4141], ["Si", 0.0, 0.3333, 0.4141], ["C", 1.0, 0.5, 0.4011], ["C", 0.1667, 0.8333, 0.4011], ["C", 0.0, 0.0, 0.4011], ["C", 0.1667, 0.3333, 0.4011], ["C", 0.3333, 0.6667, 0.4011], ["C", 0.3333, 0.1667, 0.4011], ["C", 0.5, 0.5, 0.4011], ["C", 0.6667, 0.8333, 0.4011], ["C", 0.5, 1.0, 0.4011], ["C", 0.6667, 0.3333, 0.4011], ["C", 0.8333, 0.6667, 0.4011], ["C", 0.8333, 0.1667, 0.4011], ["Si", 1.0, 0.5, 0.3616], ["Si", 0.1667, 0.8333, 0.3616], ["Si", 0.0, 0.0, 0.3616], ["Si", 0.1667, 0.3333, 0.3616], ["Si", 0.3333, 0.6667, 0.3616], ["Si", 0.3333, 0.1667, 0.3616], ["Si", 0.5, 0.5, 0.3616], ["Si", 0.6667, 0.8333, 0.3616], ["Si", 0.5, 1.0, 0.3616], ["Si", 0.6667, 0.3333, 0.3616], ["Si", 0.8333, 0.6667, 0.3616], ["Si", 0.8333, 0.1667, 0.3616], ["C", 0.1667, 0.6667, 0.3485], ["C", 0.3333, 0.0, 0.3485], ["C", 0.1667, 0.1667, 0.3485], ["C", 0.3333, 0.5, 0.3485], ["C", 0.5, 0.8333, 0.3485], ["C", 0.5, 0.3333, 0.3485], ["C", 0.6667, 0.6667, 0.3485], ["C", 0.8333, 0.0, 0.3485], ["C", 0.6667, 0.1667, 0.3485], ["C", 0.8333, 0.5, 0.3485], ["C", 0.0, 0.8333, 0.3485], ["C", 0.0, 0.3333, 0.3485], ["H", 0.1667, 0.6667, 0.3261], ["H", 0.3333, 0.0, 0.3261], ["H", 0.1667, 0.1667, 0.3261], ["H", 0.3333, 0.5, 0.3261], ["H", 0.5, 0.8333, 0.3261], ["H", 0.5, 0.3333, 0.3261], ["H", 0.6667, 0.6667, 0.3261], ["H", 0.8333, 0.0, 0.3261], ["H", 0.6667, 0.1667, 0.3261], ["H", 0.8333, 0.5, 0.3261], ["H", 0.0, 0.8333, 0.3261], ["H", 0.0, 0.3333, 0.3261], ["Si", 0.005, 0.5025, 0.0019], ["Si", 0.1743, 0.8377, 0.0012], ["Si", 0.0027, 0.0025, 0.9963], ["Si", 0.17, 0.3358, 0.0022], ["Si", 0.3311, 0.6704, 0.0013], ["Si", 0.3303, 0.1608, 0.0015], ["Si", 0.4907, 0.4962, 0.9979], ["Si", 0.6681, 0.8342, 0.9983], ["Si", 0.5102, 0.0045, 0.0005], ["Si", 0.664, 0.3301, 0.0004], ["Si", 0.8361, 0.6648, 0.9982], ["Si", 0.8406, 0.1707, 0.0001], ["C", 0.1672, 0.6697, 0.0147], ["C", 0.3404, 0.002, 0.0146], ["C", 0.166, 0.1654, 0.013], ["C", 0.3347, 0.505, 0.0138], ["C", 0.5029, 0.834, 0.0127], ["C", 0.4975, 0.3329, 0.0118], ["C", 0.6658, 0.6638, 0.0101], ["C", 0.8356, 0.0001, 0.0115], ["C", 0.6729, 0.1699, 0.0137], ["C", 0.8326, 0.4989, 0.0128], ["C", 0.0019, 0.8349, 0.011], ["C", 0.0036, 0.3348, 0.0142], ["Si", 0.1666, 0.6673, 0.0533], ["Si", 0.3349, 0.0002, 0.0531], ["Si", 0.1656, 0.1654, 0.0524], ["Si", 0.3341, 0.5014, 0.0528], ["Si", 0.5007, 0.8335, 0.0523], ["Si", 0.4995, 0.3335, 0.0521], ["Si", 0.666, 0.6656, 0.0513], ["Si", 0.834, 0.9999, 0.0517], ["Si", 0.6679, 0.1671, 0.0527], ["Si", 0.8328, 0.4997, 0.0524], ["Si", 1.0, 0.8337, 0.0516], ["Si", 0.0003, 0.3332, 0.053], ["C", 0.1667, 0.5, 0.0656], ["C", 0.3333, 0.8333, 0.0656], ["C", 0.1667, 1.0, 0.0656], ["C", 0.3333, 0.3333, 0.0656], ["C", 0.5, 0.6667, 0.0656], ["C", 0.5, 0.1667, 0.0656], ["C", 0.6667, 0.5, 0.0656], ["C", 0.8333, 0.8333, 0.0656], ["C", 0.6667, 1.0, 0.0656], ["C", 0.8333, 0.3333, 0.0656], ["C", 0.0, 0.6667, 0.0656], ["C", 0.0, 0.1667, 0.0656], ["Si", 0.1667, 0.5, 0.1051], ["Si", 0.3333, 0.8333, 0.1051], ["Si", 0.1667, 1.0, 0.1051], ["Si", 0.3333, 0.3333, 0.1051], ["Si", 0.5, 0.6667, 0.1051], ["Si", 0.5, 0.1667, 0.1051], ["Si", 0.6667, 0.5, 0.1051], ["Si", 0.8333, 0.8333, 0.1051], ["Si", 0.6667, 1.0, 0.1051], ["Si", 0.8333, 0.3333, 0.1051], ["Si", 0.0, 0.6667, 0.1051], ["Si", 0.0, 0.1667, 0.1051], ["C", 0.1667, 0.6667, 0.1182], ["C", 0.3333, 0.0, 0.1182], ["C", 0.1667, 0.1667, 0.1182], ["C", 0.3333, 0.5, 0.1182], ["C", 0.5, 0.8333, 0.1182], ["C", 0.5, 0.3333, 0.1182], ["C", 0.6667, 0.6667, 0.1182], ["C", 0.8333, 0.0, 0.1182], ["C", 0.6667, 0.1667, 0.1182], ["C", 0.8333, 0.5, 0.1182], ["C", 0.0, 0.8333, 0.1182], ["C", 0.0, 0.3333, 0.1182], ["Si", 0.1667, 0.6667, 0.1576], ["Si", 0.3333, 0.0, 0.1576], ["Si", 0.1667, 0.1667, 0.1576], ["Si", 0.3333, 0.5, 0.1576], ["Si", 0.5, 0.8333, 0.1576], ["Si", 0.5, 0.3333, 0.1576], ["Si", 0.6667, 0.6667, 0.1576], ["Si", 0.8333, 0.0, 0.1576], ["Si", 0.6667, 0.1667, 0.1576], ["Si", 0.8333, 0.5, 0.1576], ["Si", 0.0, 0.8333, 0.1576], ["Si", 0.0, 0.3333, 0.1576], ["C", 1.0, 0.5, 0.1706], ["C", 0.1667, 0.8333, 0.1706], ["C", 0.0, 0.0, 0.1706], ["C", 0.1667, 0.3333, 0.1706], ["C", 0.3333, 0.6667, 0.1706], ["C", 0.3333, 0.1667, 0.1706], ["C", 0.5, 0.5, 0.1706], ["C", 0.6667, 0.8333, 0.1706], ["C", 0.5, 1.0, 0.1706], ["C", 0.6667, 0.3333, 0.1706], ["C", 0.8333, 0.6667, 0.1706], ["C", 0.8333, 0.1667, 0.1706], ["Si", 1.0, 0.5, 0.2101], ["Si", 0.1667, 0.8333, 0.2101], ["Si", 0.0, 0.0, 0.2101], ["Si", 0.1667, 0.3333, 0.2101], ["Si", 0.3333, 0.6667, 0.2101], ["Si", 0.3333, 0.1667, 0.2101], ["Si", 0.5, 0.5, 0.2101], ["Si", 0.6667, 0.8333, 0.2101], ["Si", 0.5, 1.0, 0.2101], ["Si", 0.6667, 0.3333, 0.2101], ["Si", 0.8333, 0.6667, 0.2101], ["Si", 0.8333, 0.1667, 0.2101], ["C", 0.1667, 0.6667, 0.2233], ["C", 0.3333, 0.0, 0.2233], ["C", 0.1667, 0.1667, 0.2233], ["C", 0.3333, 0.5, 0.2233], ["C", 0.5, 0.8333, 0.2233], ["C", 0.5, 0.3333, 0.2233], ["C", 0.6667, 0.6667, 0.2233], ["C", 0.8333, 0.0, 0.2233], ["C", 0.6667, 0.1667, 0.2233], ["C", 0.8333, 0.5, 0.2233], ["C", 0.0, 0.8333, 0.2233], ["C", 0.0, 0.3333, 0.2233], ["H", 0.1667, 0.6667, 0.2456], ["H", 0.3333, 0.0, 0.2456], ["H", 0.1667, 0.1667, 0.2456], ["H", 0.3333, 0.5, 0.2456], ["H", 0.5, 0.8333, 0.2456], ["H", 0.5, 0.3333, 0.2456], ["H", 0.6667, 0.6667, 0.2456], ["H", 0.8333, 0.0, 0.2456], ["H", 0.6667, 0.1667, 0.2456], ["H", 0.8333, 0.5, 0.2456], ["H", 0.0, 0.8333, 0.2456], ["H", 0.0, 0.3333, 0.2456], ["N", 0.4874, 0.4188, 0.7583], ["O", 0.7862, 0.9823, 0.8148], ["O", 0.3605, 0.4335, 0.6985], ["O", 0.8736, 0.5432, 0.9232], ["B", 0.8679, 0.1732, 0.9364], ["B", 0.3942, 0.9243, 0.9185], ["B", 0.6872, 0.8759, 0.9373], ["N", 0.386, 0.8783, 0.752], ["Ga", 0.4191, 0.7618, 0.726], ["Ga", 0.3835, 0.8142, 0.6311], ["B", 0.226, 0.5828, 0.8868], ["Ga", 0.3634, 0.7699, 0.786], ["B", 0.9457, 0.8327, 0.6156], ["B", 0.9241, 0.9355, 0.7117], ["B", 0.3407, 0.1158, 0.6746], ["N", 0.2192, 0.8585, 0.9655], ["O", 0.3763, 0.0368, 0.93], ["Ga", 0.5678, 0.0541, 0.7623], ["N", 0.7997, 0.2569, 0.9227], ["O", 0.6806, 0.4693, 0.7116], ["B", 0.1339, 0.3661, 0.9161], ["O", 0.8493, 0.6996, 0.6048], ["O", 0.7399, 0.0273, 0.6481], ["B", 0.7028, 0.9691, 0.7225], ["B", 0.6921, 0.6227, 0.8608], ["Ga", 0.6567, 0.8787, 0.6725], ["Ga", 0.903, 0.4104, 0.8953], ["O", 0.5056, 0.5201, 0.608], ["O", 0.9414, 0.8312, 0.6999], ["O", 0.8056, 0.6755, 0.879], ["Ga", 0.1819, 0.4033, 0.7153], ["O", 0.3008, 0.7847, 0.9253], ["N", 0.105, 0.4605, 0.8981], ["B", 0.3083, 0.4142, 0.9523], ["O", 0.1866, 0.3464, 0.9684], ["O", 0.7988, 0.9463, 0.7053], ["Ga", 0.846, 0.405, 0.9506], ["N", 0.5581, 0.7591, 0.7906], ["O", 0.9139, 0.7843, 0.9221], ["N", 0.7181, 0.02, 0.75], ["Ga", 0.0735, 0.3923, 0.6295], ["B", 0.8949, 0.3464, 0.7882], ["Ga", 0.5825, 0.6915, 0.6279], ["O", 0.649, 0.492, 0.8477], ["Ga", 0.5514, 0.8244, 0.8848], ["B", 0.4994, 0.2995, 0.7679], ["O", 0.9913, 0.4911, 0.608], ["B", 0.9169, 0.3333, 0.6843], ["O", 0.011, 0.0073, 0.9625], ["O", 0.5348, 0.012, 0.9667], ["O", 0.6148, 0.7818, 0.9166], ["O", 0.9237, 0.8967, 0.7731], ["O", 0.2639, 0.6129, 0.7062], ["B", 0.1513, 0.4541, 0.7701], ["O", 0.564, 0.0922, 0.8017], ["O", 0.5266, 0.6654, 0.7341], ["O", 0.5772, 0.92, 0.7057], ["O", 0.3397, 0.1765, 0.6068], ["O", 0.8385, 0.6492, 0.964], ["Ga", 0.7138, 0.1016, 0.8266], ["Ga", 0.3223, 0.0247, 0.7366], ["B", 0.5563, 0.2123, 0.8109], ["N", 0.4743, 0.741, 0.6549], ["Ga", 0.605, 0.135, 0.9369], ["O", 0.4458, 0.4737, 0.9638], ["O", 0.2757, 0.9493, 0.8724], ["O", 0.9881, 0.9641, 0.6046], ["O", 0.3158, 0.1288, 0.9675], ["N", 0.6655, 0.3235, 0.6097], ["O", 0.662, 0.3191, 0.9655], ["O", 0.4553, 0.1174, 0.6604], ["O", 0.6659, 0.8311, 0.9644], ["B", 0.2949, 0.006, 0.9548], ["O", 0.2906, 0.5734, 0.7747], ["O", 0.3234, 0.6685, 0.6052], ["Ga", 0.861, 0.7176, 0.67], ["O", 0.0139, 0.5095, 0.9681], ["O", 0.7977, 0.0183, 0.9302], ["N", 0.1327, 0.2895, 0.607], ["O", 0.7164, 0.7477, 0.6582], ["O", 0.0127, 0.8253, 0.6409], ["B", 0.6952, 0.3923, 0.8505], ["Ga", 0.3477, 0.5754, 0.6748], ["Ga", 0.4991, 0.1687, 0.6248], ["O", 0.7948, 0.3334, 0.7687], ["Ga", 0.4787, 0.5809, 0.7713], ["O", 0.5, 0.2808, 0.7968], ["O", 0.905, 0.9342, 0.8894], ["O", 0.2259, 0.8037, 0.6494], ["Ga", 0.8196, 0.4297, 0.6337], ["N", 0.8036, 0.346, 0.6988], ["O", 0.1585, 0.8337, 0.6041], ["B", 0.2702, 0.7658, 0.9535], ["O", 0.9236, 0.3541, 0.6547], ["O", 0.6192, 0.6971, 0.8567], ["O", 0.1765, 0.0681, 0.9043], ["Ga", 0.5178, 0.4865, 0.7214], ["O", 0.2815, 0.7958, 0.8163], ["O", 0.0138, 0.0274, 0.7312], ["B", 0.2231, 0.0087, 0.8876], ["N", 0.5723, 0.9339, 0.8509], ["B", 0.744, 0.0058, 0.6204], ["Ga", 0.6193, 0.8114, 0.8274], ["Ga", 0.3614, 0.8472, 0.8495], ["O", 0.276, 0.4156, 0.9243], ["O", 0.8155, 0.1346, 0.605], ["O", 0.0205, 0.2274, 0.9241], ["Ga", 0.7157, 0.3231, 0.7339], ["O", 0.0161, 0.3072, 0.6959], ["O", 0.8597, 0.2725, 0.813], ["O", 0.8618, 0.1971, 0.9663], ["O", 0.3115, 0.6799, 0.9672], ["O", 0.1392, 0.3551, 0.7511], ["B", 0.8692, 0.7982, 0.8948], ["N", 0.6762, 0.8639, 0.6067], ["O", 0.5271, 0.9798, 0.9074], ["Ga", 0.2544, 0.2708, 0.6325], ["O", 0.812, 0.415, 0.8653], ["N", 0.5179, 0.1969, 0.7486], ["O", 0.3028, 0.0547, 0.7003], ["B", 0.0401, 0.9698, 0.7555], ["O", 0.6157, 0.257, 0.8375], ["O", 0.2328, 0.432, 0.6512], ["N", 0.7997, 0.5265, 0.6643], ["O", 0.2649, 0.1776, 0.6626], ["O", 0.4764, 0.9897, 0.6076], ["O", 0.1735, 0.9876, 0.7601], ["B", 0.1384, 0.8201, 0.6324], ["Ga", 0.7686, 0.9234, 0.777], ["B", 0.8766, 0.6592, 0.9364], ["O", 0.0414, 0.4483, 0.785], ["Ga", 0.9967, 0.0241, 0.9238], ["B", 0.7601, 0.4471, 0.6895], ["N", 0.3385, 0.6947, 0.8756]]}, "definitions": "The barrier for holes is the channel's valence edge less the insulator's, and that for electrons is the insulator's conduction edge less the channel's. By our own rule, the glass's valence edge passes over one filled level for every 20 anions, which in oxides usually puts it 0.2 to 0.7 eV under the highest, and with nitrogen can put it further. Its conduction edge passes over up to as many empty levels that are spread over fewer than ten atoms.", "run_times": ["r²SCAN and HSE06 on the channel's crystal (8 atoms): 8 s on 16 vCPUs (Intel Xeon).", "melt, quench and vibrations of the glass with PET-MAD, 6 runs (132 atoms): 2,709 to 4,520 s each on 4 vCPUs (AMD EPYC).", "r²SCAN relaxation of the glass in the DFT code, 6 runs (132 atoms): 322 to 1,411 s each on 16 vCPUs (Intel Xeon).", "levels of the glass in the DFT code, once with HSE06 and twice with dielectric-dependent PBE0, 6 runs (132 atoms): 458 to 920 s each on 16 vCPUs (Intel Xeon).", "melt and quench of the insulator on the channel with PET-MAD, 10 runs (302 atoms): 1,261 to 3,010 s each on 16 vCPUs (AMD EPYC, Intel Xeon).", "r²SCAN relaxation of the stack in the DFT code, 10 runs (398 atoms): 265 to 809 s each on 16 vCPUs (Intel Xeon)."]}